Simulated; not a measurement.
{"property": "adsorption energy", "adsorbate": "Mo(NMe2)4", "adsorbate_name": "tetrakis(dimethylamido)molybdenum", "adsorbate_formula": "C8H24MoN4", "surface": "dried amorphous SiO₂, with strained, exposed Si and 1.4 free OH per nm²", "series": ["Adsorption of compounds of Mo on dried amorphous SiO₂, with strained, exposed Si and 1.4 free OH per nm², changing the ligands", "Adsorption of the compounds M(NMe2)4 on dried amorphous SiO₂, with strained, exposed Si and 1.4 free OH per nm², changing the central atom M", "Adsorption of Mo(NMe2)4 on amorphous SiO₂, changing how the surface is ended"], "definition": "The energy of the slab with one adsorbate, less those of the relaxed clean slab and the free adsorbate, so that a negative one means binding. It has no zero-point, thermal or spin–orbit term.", "method": "Plane-wave PAW DFT, with a dipole correction and Gaussian smearing of 0.01 eV, extrapolated to none. r²SCAN+rVV10 relaxed the slabs at a cutoff of 570 eV with the Γ point. rev-vdW-DF2, RPBE-D3, HSE06-D3 and ωB97M-V are self-consistent single points on those structures, at 510 eV (570 for ωB97M-V). D3 is the dftd3 library's, with zero damping for RPBE and Becke–Johnson damping for HSE06. The free adsorbate is in a box, at Γ, relaxed from a conformer that the learned potential OrbMol chose. The DFT code's cutoffs are the middle of a smooth edge, and its single points have its search for lower electronic states. Its runs with the adsorbate are spin-polarised, with a free moment.", "slab": "The slab was cut from a glass that the learned potential PET-MAD-S 1.6 quenched from the melt, and that r²SCAN+rVV10 relaxed to zero stress. Its lower part is held, and the cut bonds there are capped with H or OH. That potential chose which silanols to condense, and annealed the top, and r²SCAN+rVV10 then chose among several forms. Its cell has 58 O, 29 Si and 8 H, and one adsorbate on one side, which is 0.69 per nm².", "search": "The learned potential PET-MAD with D3 and another learned potential proposed poses from 240 starts and 48 further moves. DFT took a few steps in 11 trials, and went on to relax 5. The search was for the whole molecule, and didn't look for its reactions, whose products may lie much lower. Whichever whole structure was lowest was relaxed further, with a tolerance of 0.005 eV/Å. Starts were put in contact, so a barrier may lie between the gas and a structure here.", "known_errors": "Against 14 measured energies of small molecules on hydroxylated silica, r²SCAN+rVV10 failed our check. It missed them by 0.51 eV on average (95% of their mean), mostly binding too strongly, and changes between like cases by 0.30 eV (326%). The other methods' errors in the energies were 83% in rev-vdW-DF2, 78% in RPBE-D3, 101% in HSE06-D3 and 93% in ωB97M-V. All but one of those cases set a powder against the best site of a small patch of glass, which has deep hollows and strained Si. They leave out additions across a Si–O bond, by a rule made after the first results. On quartz, the one crystal, r²SCAN+rVV10's error was 5%. None of those adsorbates had Mo. In 76 adsorptions of molecules on silicon and, less often, its oxide and nitride, mostly weak ones, the mean differences from our values corrected to CCSD(T) were 8% (0.05 eV) for r²SCAN+rVV10, 10% for rev-vdW-DF2, 12% for ωB97M-V, 15% for RPBE-D3 and 17% for HSE06-D3. In 70 random cases, two searches that were at least as thorough as this one differed by over 0.05 eV in five (by up to 1.2 eV, or about 50%), and in a sixth only one of them found a minimum with the molecule whole. So a lower structure is missed in a few per cent or more. In 25 cases, 1.3 to 2 times the area moved the energy by 0.02 eV on average (1%), and 0.19 at most. In 27 cases on nine crystalline faces, a slab half as thick again moved it by 0.01 eV on average (1%) and 0.08 at most, but on rutile TiO₂(110) the thickness moved it by up to 0.3 eV (12%). ", "notes": ["This is one patch of 1.5 nm² of one glass, whose sites differ from each other and from other patches'. It has strained small rings, and hollows about 5 Å deep. Its two silanols are a vicinal pair, with no hydrogen bond. One top Si is strongly flattened, and may be unusually reactive.", "The energies here count from a higher, metastable form."], "doubts": ["Some of these results are doubtful; see the notes after them."], "lower_product_from_another_start": {"about": "So in r²SCAN+rVV10 the whole adsorbate is at best metastable. The barrier to this wasn't calculated and may be high, and other products may lie lower.", "binding": "It is split into C6H18MoN3 (bonded to the surface's O) and C2H6N (bonded to the surface's Si). Within the adsorbate 1 Mo–N bond opened. Within the slab 1 Si–O bond opened."}, "in_r²SCAN+rVV10": {"geometry": {"about": "A bond here is a distance within 0.4 Å of the sum of two covalent radii, or 0.3 Å with H.", "binding": "Its Mo is bonded to 1 O of the surface; 2 of its N are each bonded to 1 Si of the surface.", "bonds_to_the_surface": {"adsorbate Mo (which had bonds to 4 N) to surface O (which had bonds to 2 Si)": {"ang": [2.03], "bond_index_ICOBI": [0.57]}, "adsorbate N (which had bonds to 2 C and 1 Mo) to surface Si (which had bonds to 4 O)": {"ang": [1.84, 1.9], "bond_index_ICOBI": [0.62, 0.57]}}, "height_of_its_lowest_N_over_the_outermost_O_ang": 0.28, "its_most_changed_bonds_free_and_adsorbed_ang": {"Mo–N": [[1.94, 2.303], [1.94, 2.151], [1.94, 1.953], [1.94, 1.937]], "C–N": [[1.453, 1.484], [1.453, 1.479], [1.453, 1.477], [1.453, 1.475]], "C–H": [[1.1, 1.09], [1.099, 1.09], [1.091, 1.082], [1.099, 1.091]]}, "largest_move_in_the_slab_but_for_H_ang": {"O": 0.58}, "shortest_distance_to_its_periodic_images_ang": 4.73}, "parts_of_the_energy_eV": {"straining_the_slab": 4.0, "straining_the_adsorbate": 2.38, "between_its_periodic_images_without_the_slab": -0.01, "joining_the_two_in_those_shapes": -8.82}, "rVV10's_term_within_the_whole_eV": -0.87, "bader_charges_e": {"net_on_the_adsorbate's_atoms": -0.06, "at_its_closest_bonds_before_and_after": {"adsorbate Mo (which had bonds to 4 N)": [1.87, 1.98], "surface O (which had bonds to 2 Si)": [-1.66, -1.47], "adsorbate N (which had bonds to 2 C and 1 Mo)": [-1.13, -1.42], "surface Si (which had bonds to 4 O)": [3.31, 3.31]}}, "dipole_of_the_free_adsorbate_debye": 0.0, "shift_of_the_vacuum_level_on_adsorption_eV": -1.53, "moments_muB": {"free_adsorbate": 0.0, "clean_slab": 0.0, "slab_with_the_adsorbate": 2.0, "of_which_on_the_adsorbate_by_hirshfeld": 1.9}, "other_relaxed_structures": [{"binding": "1 of its N is bonded to 1 Si of the surface; its Mo is bonded to 1 O of the surface.", "closest_bonds": ["adsorbate N (which had bonds to 2 C and 1 Mo) to surface Si (which had bonds to 4 O), 1.82 Å", "adsorbate Mo (which had bonds to 4 N) to surface O (which had bonds to 2 Si), 2.35 Å"], "moment_muB": 0.0, "energy_from_the_same_zero_eV": -2.12}, {"binding": "1 of its N is bonded to 1 Si of the surface.", "closest_bonds": ["adsorbate N (which had bonds to 2 C and 1 Mo) to surface Si (which had bonds to 4 O), 1.87 Å"], "moment_muB": 0.0, "energy_from_the_same_zero_eV": -2.03}], "structure": {"about": "In Å, from the slab's nearest atom, with z along the outward normal.", "cell_ang": [[12.048, 0.0, 0.0], [-0.184, 12.041, 0.0], [0.0, 0.0, 34.0]], "adsorbate": ["Mo -1.17 -0.93 2.38", "C -1.13 -3.00 4.58", "N -0.58 -2.52 3.33", "C 0.20 -3.53 2.64", "H -0.32 -3.31 5.25", "H -1.78 -3.87 4.44", "H -1.70 -2.21 5.07", "H 0.40 -3.23 1.60", "H -0.35 -4.48 2.59", "H 1.17 -3.71 3.13", "C -4.17 -1.50 3.01", "N -3.14 -1.68 1.97", "C -3.03 -3.12 1.65", "H -4.47 -0.46 3.08", "H -3.77 -1.84 3.97", "H -5.06 -2.09 2.77", "H -2.24 -3.29 0.91", "H -2.80 -3.69 2.55", "H -3.97 -3.49 1.24", "C 2.03 -0.87 1.77", "N 0.82 -0.03 1.64", "C 1.20 1.32 2.12", "H 2.35 -0.89 2.81", "H 1.85 -1.88 1.43", "H 2.85 -0.45 1.17", "H 1.69 1.24 3.09", "H 0.33 1.96 2.20", "H 1.92 1.75 1.41", "C -2.49 1.32 3.94", "N -1.37 0.42 3.78", "C -0.35 0.63 4.79", "H -3.20 1.21 3.12", "H -2.14 2.36 3.95", "H -3.02 1.14 4.89", "H 0.49 -0.05 4.63", "H -0.76 0.42 5.79", "H 0.01 1.66 4.79"], "nearest_atoms_of_the_slab": ["Si 0.00 0.00 0.00", "Si -3.47 -0.78 0.32", "H 1.99 3.76 1.47", "O -1.50 -0.91 0.38", "O -0.93 1.41 0.39", "O 0.69 -1.45 -0.58", "O -5.07 -1.36 0.49", "O -3.45 0.86 0.73", "O -2.26 -5.91 1.26", "H -3.21 -6.06 1.28", "O 0.93 0.99 -0.97", "O 2.43 -4.87 0.92", "O 0.14 -6.59 0.70", "O 2.76 -3.17 -0.98", "O 2.33 4.65 1.48", "O -5.38 -3.24 -1.35", "Si -6.14 -2.20 -0.36", "Si 1.80 -2.01 -1.60", "Si -2.38 2.05 0.24", "Si 3.61 -4.13 0.00", "O -3.16 -4.73 -1.80", "O 5.06 -1.04 -1.10", "O -2.17 3.57 0.86", "O -7.21 -3.15 0.53", "O 2.71 -0.80 -2.13", "O -3.49 -1.09 -1.35", "O -1.43 -2.32 -2.26", "Si 1.74 -6.33 0.51"]}}, "orbital_levels_from_the_vacuum_eV": {"about": "A thin slab's edges differ from a thick crystal's, and may be those of either face. An empty level within 1.2 eV of the vacuum is left out.", "r²SCAN+rVV10": {"clean_slab_over_the_whole_zone": {"highest_filled": -8.0, "lowest_empty": -2.19}, "free_adsorbate": {"highest_filled": -2.67}, "with_the_adsorbate_on_the_mesh": {"highest_filled": -3.54, "lowest_empty": -2.08, "shares_of_those_on_the_adsorbate": [0.96, 0.96]}}, "HSE06": {"clean_slab_over_the_whole_zone": {"highest_filled": -8.93, "lowest_empty": -2.01}, "free_adsorbate": {"highest_filled": -3.61}, "with_the_adsorbate_on_the_mesh": {"highest_filled": -4.29, "lowest_empty": -1.68, "shares_of_those_on_the_adsorbate": [0.96, 0.96]}}}, "notes_on_the_results": {"doubts": ["It counts as whole, but has 1 Mo–N bond stretched by over 18%, and so has gone part of the way to a reaction."]}, "runs_below": "They are those on the slab with its adsorbate, and any that ran out of memory. The references' had like inputs, and are left out with their warnings. The first steps were stopped after six on purpose, which the DFT code can call a failure.", "run_times": ["run in the DFT code that needed more memory, 7 runs: 71 to 452 s each on 8 vCPUs (AMD EPYC, Intel Xeon).", "relaxations with a learned potential, and not DFT (132 atoms): 93 s on one shared H100.", "search for poses with the learned potential PET-MAD-S 1.6.0 and D3 (132 atoms): 1,908 s on 16 vCPUs (AMD EPYC).", "r²SCAN+rVV10 first steps from several poses in the DFT code, 4 runs (132 atoms): 98 to 486 s each on 8 vCPUs (AMD EPYC, Intel Xeon).", "r²SCAN+rVV10 relaxation, 7 runs (132 atoms): 233 to 1,288 s each on 8 vCPUs (AMD EPYC, Intel Xeon).", "r²SCAN+rVV10 single point, 4 runs (132 atoms): 256 to 364 s each on 16 vCPUs (AMD EPYC).", "r²SCAN+rVV10 single point, 2 runs (132 atoms): 314 to 380 s each on 8 vCPUs (AMD EPYC).", "rev-vdW-DF2 and RPBE single points, 2 runs (132 atoms): 86 to 261 s each on 8 vCPUs (Intel Xeon).", "HSE06 single point, 2 runs (132 atoms): 796 to 1,076 s each on 8 vCPUs (AMD EPYC, Intel Xeon).", "run in the DFT code that needed more memory: 497 s on 16 vCPUs (AMD EPYC).", "ωB97M-V single point (132 atoms): 1,229 s on 32 vCPUs (AMD EPYC).", "ωB97M-V single point (132 atoms): 3,172 s on 16 vCPUs (Intel Xeon)."]}